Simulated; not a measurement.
{"title": "The residual resistivity of Rh (fcc) with Al on sites of Rh, 5.8 for each 100 of all its sites", "composition, at.%": {"Rh": 94.2, "Al": 5.8}, "the perfect crystal": "Rh (fcc), Fm-3m (225)", "series": ["The residual resistivity of Rh (fcc) with Al on sites of Rh", "The residual resistivity of Rh (fcc) with defects, about 6 for each 100 of all the crystal's sites", "The residual resistivity of metals with Al on sites of the host, about 6 for each 100 of all the crystal's sites"], "method": "The Kubo–Greenwood formula, summed by our own script on the levels and velocities of plane-wave PAW DFT in VASP 6.6.1, in r²SCAN, PBEsol and LDA, all on structures that PBEsol relaxed at 400 eV on 2×2×2 k-points. Each method has one self-consistent run on each cell, on 8 other inequivalent k-points, at 400 eV, with a Gaussian smearing of 0.1 eV and the PBE PAW datasets Al and Rh. The runs have no spin, and no moments were tried. A periodic cell conducts perfectly by itself, so each one's conductivity, as a mean over directions, was summed with an added scattering rate η of 0.1 to 0.5 eV (a Lorentzian's half width), and fitted to 1/(ρ + aη) + cη. The result is the cells' mean ρ, and the extrapolation is our own. The atoms are at rest, so it leaves out phonons, as well as grain boundaries, surfaces, spin–orbit coupling and localisation beyond the cell.", "structures found by": "Three supercells of different shapes each had 208 Rh sites. In each, 12 random Rh atoms were replaced by Al. Each cell was shaken and relaxed on the learned potential PET-MAD, and PBEsol then relaxed its atoms and its cell. The disorder is frozen in, and wasn't annealed. We didn't calculate whether the crystal would hold so much, or would hold it in this form, so a real film may instead have other defects, clusters or a second phase.", "our tests": "We compared about 680 of our results with about 3 defects for each 100 sites, in PBEsol, with the dilute limit by another method and program, which they needn't match exactly. In hosts with ample carriers, about 530 defects with no spin gave a median of 0.99 times that limit, with four fifths between 0.78 and 1.22 times, and all between 0.3 and 2.5. Another 70 weak scatterers, whose limit is under 5 µΩ·cm, gave 0.8 to 2.3 times, and 34 that were run with spin 0.2 to 1.9. In semimetals and other hosts with few carriers, 46 gave 0.1 to 3.3 times. That leaves out the cases that we call unresolved and ten whose guests lay in another place, and no larger amount was compared. The functionals share these errors, so their spread is no bound on them.", "lab check": "This method narrowly passed its lab check on crystals. r²SCAN (or PBEsol, for three with moments) was off by a factor of 1.32 on average, where our limit for passing is 1.35, against the measured residual resistivities of 21 crystals with 2 to 26% of vacancies or solutes. It gave 0.6 to 1.3 times the measured value, but 3.5 times for one nitride whose perfect crystal is unstable. It put in the right order all ten pairs that differ only in amount, and whose measured values differ by over 20%. None had interstitials or exchanged atoms, and none was of NiAl, TiN, Ru, Mo, Rh or Ir.", "results": {"r²SCAN": {"the residual resistivity, in µΩ·cm": 19.7, "the same from each cell alone, µΩ·cm": [19.5, 18.7, 21.0], "the same from η of 0.2 to 0.6 eV, µΩ·cm": 20.2, "the same for the perfect crystal, which should give zero, µΩ·cm": 0.3, "states at the Fermi level, per eV and atom": 1.1, "the perfect crystal's states there": 1.1}, "PBEsol": {"the residual resistivity, in µΩ·cm": 19.9, "the same from each cell alone, µΩ·cm": [19.5, 19.2, 21.1], "the same from η of 0.2 to 0.6 eV, µΩ·cm": 20.4, "the same for the perfect crystal, which should give zero, µΩ·cm": 0.3, "states at the Fermi level, per eV and atom": 1.2, "the perfect crystal's states there": 1.2}, "LDA": {"the residual resistivity, in µΩ·cm": 19.8, "the same from each cell alone, µΩ·cm": [19.4, 19.1, 21.0], "the same from η of 0.2 to 0.6 eV, µΩ·cm": 20.3, "the same for the perfect crystal, which should give zero, µΩ·cm": 0.3, "states at the Fermi level, per eV and atom": 1.2, "the perfect crystal's states there": 1.2}}, "the methods' range, as % of their mean": 1, "the resistivity over the number of defects for each 100 of all the sites, µΩ·cm": {"r²SCAN": 3.4, "PBEsol": 3.4, "LDA": 3.4}, "each element's rough share of the states at the Fermi level within the atoms' spheres, in r²SCAN, %": {"Rh": 100, "Al": 0}, "the relaxed cells, in PBEsol": {"density, g/cm³": 12.2, "the perfect crystal's density, g/cm³": 12.7, "swelling over the perfect crystal with as many sites, % by volume (unsure by 0.5 points or more)": 0.1, "the largest principal strain of any cell against the perfect crystal, at equal volumes, % (unsure by up to 2 points)": 0.1, "rms move of the atoms from their sites, Å": 0.02, "shortest and typical distance from an atom of the first element to the nearest of the second, Å": {"Al–Al": [2.8, 3.44], "Al–Rh": [2.59, 2.64], "Rh–Rh": [2.62, 2.65]}}, "the first cell": {"vectors, Å": [[3.78, -9.434, 9.444], [3.771, -7.551, -11.333], [13.214, 5.661, 0.006]], "atoms, Å": [["Al", 16.98, -11.33, -1.88], ["Al", 9.45, -7.57, -5.67], ["Al", 11.29, -11.26, -0.08], ["Al", 15.1, -7.55, 0.0], ["Al", 13.3, -11.27, 1.94], ["Al", 7.5, -3.85, -7.5], ["Al", 5.64, -9.43, -3.78], ["Al", 15.11, -0.01, -3.77], ["Al", 15.09, 0.0, 0.0], ["Al", 7.56, -1.89, -1.89], ["Al", 7.51, -3.77, 3.73], ["Al", 9.49, -3.77, 5.73], ["Rh", 16.97, -3.78, -9.43], ["Rh", 16.98, -5.68, -7.55], ["Rh", 17.0, -7.53, -5.67], ["Rh", 15.12, -11.33, -3.77], ["Rh", 16.99, -9.43, -3.77], ["Rh", 18.88, -7.55, -3.77], ["Rh", 15.09, -13.22, -1.87], ["Rh", 18.87, -9.44, -1.88], ["Rh", 11.32, -5.65, -9.43], ["Rh", 13.21, -3.78, -9.44], ["Rh", 15.1, -1.89, -9.44], ["Rh", 9.43, -9.44, -7.58], ["Rh", 11.32, -7.58, -7.56], ["Rh", 13.21, -5.68, -7.54], ["Rh", 15.09, -3.79, -7.57], ["Rh", 9.44, -11.32, -5.66], ["Rh", 11.34, -9.47, -5.68], ["Rh", 13.21, -7.57, -5.67], ["Rh", 15.1, -5.66, -5.65], ["Rh", 16.99, -3.78, -5.67], ["Rh", 9.45, -13.22, -3.78], ["Rh", 11.33, -11.32, -3.76], ["Rh", 13.22, -9.43, -3.76], ["Rh", 15.09, -7.57, -3.77], ["Rh", 16.99, -5.66, -3.77], ["Rh", 9.43, -15.09, -1.88], ["Rh", 11.33, -13.22, -1.88], ["Rh", 13.22, -11.32, -1.89], ["Rh", 15.1, -9.43, -1.89], ["Rh", 16.99, -7.56, -1.88], ["Rh", 15.11, -11.31, -0.01], ["Rh", 16.99, -9.43, 0.01], ["Rh", 18.88, -7.56, 0.02], ["Rh", 5.64, -7.55, -9.45], ["Rh", 7.54, -5.67, -9.44], ["Rh", 9.33, -3.67, -9.34], ["Rh", 5.67, -9.43, -7.55], ["Rh", 7.55, -7.53, -7.54], ["Rh", 9.45, -5.67, -7.55], ["Rh", 11.32, -3.79, -7.56], ["Rh", 13.19, -1.88, -7.55], ["Rh", 15.1, 0.0, -7.54], ["Rh", 5.66, -11.33, -5.67], ["Rh", 7.56, -9.44, -5.67], ["Rh", 11.32, -5.67, -5.66], ["Rh", 13.22, -3.78, -5.67], ["Rh", 15.09, -1.9, -5.66], ["Rh", 7.53, -11.31, -3.78], ["Rh", 9.43, -9.43, -3.79], ["Rh", 11.31, -7.54, -3.8], ["Rh", 13.22, -5.67, -3.77], ["Rh", 15.11, -3.77, -3.78], ["Rh", 7.55, -13.21, -1.89], ["Rh", 9.41, -11.33, -1.89], ["Rh", 11.32, -9.42, -1.91], ["Rh", 13.22, -7.53, -1.87], ["Rh", 15.11, -5.66, -1.88], ["Rh", 16.99, -3.78, -1.88], ["Rh", 7.54, -15.11, 0.0], ["Rh", 9.45, -13.2, 0.01], ["Rh", 13.22, -9.44, 0.01], ["Rh", 16.99, -5.66, 0.0], ["Rh", 15.12, -9.41, 1.89], ["Rh", 17.01, -7.53, 1.9], ["Rh", 3.77, -7.56, -7.54], ["Rh", 5.66, -5.67, -7.56], ["Rh", 5.66, -7.57, -5.67], ["Rh", 7.54, -5.69, -5.65], ["Rh", 9.42, -3.78, -5.68], ["Rh", 11.35, -1.9, -5.66], ["Rh", 13.22, 0.01, -5.66], ["Rh", 7.54, -7.56, -3.77], ["Rh", 9.44, -5.66, -3.78], ["Rh", 11.32, -3.79, -3.77], ["Rh", 13.23, -1.88, -3.76], ["Rh", 5.67, -11.32, -1.89], ["Rh", 7.55, -9.43, -1.89], ["Rh", 9.44, -7.54, -1.9], ["Rh", 11.34, -5.69, -1.9], ["Rh", 13.2, -3.78, -1.88], ["Rh", 15.1, -1.9, -1.88], ["Rh", 7.56, -11.32, 0.0], ["Rh", 9.44, -9.42, 0.0], ["Rh", 11.34, -7.56, 0.01], ["Rh", 13.22, -5.67, 0.01], ["Rh", 15.09, -3.78, 0.02], ["Rh", 7.56, -13.21, 1.89], ["Rh", 9.46, -11.34, 1.88], ["Rh", 11.35, -9.47, 1.88], ["Rh", 13.22, -7.56, 1.89], ["Rh", 15.11, -5.66, 1.89], ["Rh", 17.0, -3.78, 1.89], ["Rh", 13.23, -9.41, 3.8], ["Rh", 15.11, -7.54, 3.78], ["Rh", 16.99, -5.67, 3.78], ["Rh", 3.78, -5.67, -5.66], ["Rh", 5.65, -3.77, -5.65], ["Rh", 7.57, -1.9, -5.68], ["Rh", 3.77, -7.55, -3.77], ["Rh", 5.66, -5.67, -3.78], ["Rh", 7.55, -3.77, -3.79], ["Rh", 9.44, -1.89, -3.79], ["Rh", 11.32, 0.0, -3.78], ["Rh", 13.22, 1.88, -3.77], ["Rh", 5.65, -7.55, -1.88], ["Rh", 7.54, -5.66, -1.89], ["Rh", 9.43, -3.77, -1.89], ["Rh", 11.33, -1.88, -1.9], ["Rh", 13.2, 0.0, -1.88], ["Rh", 5.68, -9.44, 0.0], ["Rh", 7.54, -7.55, -0.01], ["Rh", 9.45, -5.66, 0.0], ["Rh", 11.32, -3.78, 0.0], ["Rh", 13.21, -1.89, 0.0], ["Rh", 5.68, -11.31, 1.89], ["Rh", 7.56, -9.42, 1.89], ["Rh", 9.44, -7.55, 1.89], ["Rh", 11.32, -5.67, 1.9], ["Rh", 13.22, -3.78, 1.89], ["Rh", 15.1, -1.89, 1.89], ["Rh", 7.56, -11.32, 3.78], ["Rh", 9.45, -9.44, 3.77], ["Rh", 11.33, -7.54, 3.79], ["Rh", 13.21, -5.66, 3.78], ["Rh", 15.1, -3.77, 3.8], ["Rh", 13.23, -7.55, 5.67], ["Rh", 15.1, -5.64, 5.67], ["Rh", 17.01, -3.77, 5.67], ["Rh", 1.9, -3.78, -5.65], ["Rh", 3.76, -3.79, -3.77], ["Rh", 5.66, -1.87, -3.76], ["Rh", 7.54, 0.0, -3.77], ["Rh", 3.76, -5.67, -1.88], ["Rh", 5.66, -3.78, -1.89], ["Rh", 9.45, 0.01, -1.89], ["Rh", 11.35, 1.9, -1.88], ["Rh", 13.21, 3.77, -1.89], ["Rh", 3.77, -7.56, -0.01], ["Rh", 5.67, -5.66, 0.02], ["Rh", 7.55, -3.77, 0.01], ["Rh", 9.45, -1.9, -0.01], ["Rh", 11.32, 0.0, 0.01], ["Rh", 13.23, 1.88, 0.0], ["Rh", 5.67, -7.56, 1.9], ["Rh", 7.55, -5.67, 1.89], ["Rh", 9.44, -3.78, 1.89], ["Rh", 11.33, -1.89, 1.91], ["Rh", 13.22, 0.0, 1.89], ["Rh", 5.66, -9.44, 3.78], ["Rh", 7.56, -7.53, 3.78], ["Rh", 9.42, -5.63, 3.8], ["Rh", 11.33, -3.77, 3.78], ["Rh", 13.2, -1.88, 3.78], ["Rh", 15.11, -0.01, 3.76], ["Rh", 5.68, -11.32, 5.65], ["Rh", 7.56, -9.42, 5.67], ["Rh", 9.44, -7.53, 5.66], ["Rh", 11.33, -5.67, 5.67], ["Rh", 13.2, -3.78, 5.68], ["Rh", 15.1, -1.89, 5.66], ["Rh", 11.33, -7.56, 7.56], ["Rh", 13.22, -5.67, 7.57], ["Rh", 15.1, -3.77, 7.56], ["Rh", 1.89, -3.76, -1.89], ["Rh", 3.79, -1.89, -1.88], ["Rh", 5.66, 0.02, -1.88], ["Rh", 3.76, -3.78, -0.01], ["Rh", 5.67, -1.89, -0.01], ["Rh", 7.55, 0.0, -0.01], ["Rh", 9.44, 1.89, 0.0], ["Rh", 11.32, 3.79, 0.0], ["Rh", 3.78, -5.67, 1.88], ["Rh", 5.65, -3.79, 1.87], ["Rh", 7.55, -1.89, 1.88], ["Rh", 9.45, 0.0, 1.87], ["Rh", 11.33, 1.89, 1.89], ["Rh", 3.77, -7.55, 3.77], ["Rh", 5.66, -5.66, 3.78], ["Rh", 9.42, -1.91, 3.78], ["Rh", 11.32, 0.01, 3.79], ["Rh", 5.66, -7.55, 5.66], ["Rh", 7.56, -5.63, 5.65], ["Rh", 11.33, -1.88, 5.67], ["Rh", 5.66, -9.44, 7.55], ["Rh", 7.54, -7.54, 7.56], ["Rh", 9.45, -5.68, 7.57], ["Rh", 1.89, -1.89, 0.0], ["Rh", 3.78, 0.0, 0.0], ["Rh", 5.65, 1.89, 0.03], ["Rh", 1.89, -3.77, 1.89], ["Rh", 3.77, -1.88, 1.9], ["Rh", 5.67, 0.0, 1.89], ["Rh", 3.79, -3.78, 3.78], ["Rh", 3.77, -5.67, 5.67], ["Rh", 3.78, -7.55, 7.55], ["Rh", 3.78, -9.43, 9.44]]}, "run_times": ["relaxations with the learned potential PET-MAD, and not DFT, 4 runs (208 atoms): 29 to 39 s each on 4 vCPUs (AMD EPYC).", "PBEsol relaxation, in VASP, 4 runs (208 atoms): 1,520 to 24,055 s each on 32 vCPUs (AMD EPYC, Intel Xeon).", "r²SCAN single point with optical matrix elements, in VASP, 6 runs (208 atoms): 2,583 to 5,157 s each on 32 vCPUs (AMD EPYC).", "PBEsol single point with optical matrix elements, in VASP, 6 runs (208 atoms): 1,540 to 5,103 s each on 32 vCPUs (AMD EPYC, Intel Xeon).", "LDA single point with optical matrix elements, in VASP, 6 runs (208 atoms): 1,987 to 4,770 s each on 32 vCPUs (AMD EPYC)."]}